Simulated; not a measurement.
{"film": "organosilicate glass (SiCOH) with one methyl group to each Si", "gas": "CH₄", "method": "Plane-wave PAW DFT in VASP 6.6.1, at Γ, in fixed periodic cells with one neutral molecule or atom of the gas. The learned potential PET-MAD-S 1.6, with D3, proposed the sites and paths, and chose the optimiser's steps. Any structure here was then relaxed on r²SCAN+rVV10's own forces, with a cutoff of 400 eV and VASP's standard PAW datasets for most non-metals. Those settings also gave the vibrations, and leave multiple bonds such as N₂'s about 1% too long. Energies are single points at those structures, with more accurate datasets and a cutoff of 600 eV, in r²SCAN+rVV10, rev-vdW-DF2, PBE0-D3(BJ) and r²SCAN. The last lacks long-range dispersion, and any of them may prefer another site or path than the first's. Spin is assumed to be absent. Energies have no zero-point or thermal term, unless they say so.", "cells": "The film is modelled by 5 periodic cells, with no surface, which were chosen from 12 for a low energy and a wide gap. Each was built from chosen groups, with no dangling bond, by Wooten, Winer and Weaire's bond switching on our own rough springs, at a chosen 1.3 g/cm³, so its chemistry is assumed, and a deposited film has more defects. The learned potential PET-MAD-S 1.6 then relaxed each, with or without a brief anneal, and kept whichever of 70 or more local disturbances lowered it, and r²SCAN+rVV10 relaxed it to zero stress. This case tried 5 of them, with their atoms relaxed again in VASP.", "check_against_measurements": "This case has no verdict of its own. r²SCAN+rVV10's medians, with zero-point energy, were compared with measurements by marks that were set beforehand. For He, Ne, H₂, O₂, Ar and N₂ in plain, melt-quenched amorphous SiO₂ they're 0.07 eV from silica glass's heats of solution on average, and five bind too strongly. That passes the mark of 0.1 eV, but is 64% of their mean size, so it shows little more than that they're small. SiO₂ of ordinary density that was built by bond switching does the same.", "known_errors": "These are in r²SCAN+rVV10, with percentages of the values' mean size. A case's cells scatter by 0.12 eV (33%) on average, as a standard deviation, so a median of five is itself rough. In cells of 22 films, nearly all of light elements, eight k-points, relaxing at the final settings, or single points in a second code (our DFT code) each moved the value by at most 0.006 eV (under 2%) on average, as did eight copies of the cell with one molecule, in the learned potential. A harder search from another seed found a site more than 0.05 eV lower in 1 of 30 cells, by 0.38 eV (57% of that one).", "film_alone": {"atoms_in_a_cell": {"Si": 22, "C": 22, "O": 33, "H": 66}, "density_g_per_cm3": 1.49, "median_gap_at_Γ_eV": {"r²SCAN+rVV10": 5.89, "rev-vdW-DF2": 5.12, "PBE0-D3(BJ)": 7.6, "r²SCAN": 6.04}}, "definitions": "A cell's energy of solution is that of moving one molecule or atom from the vacuum to the lowest site found in that cell, and is negative where it binds. The gas has to stay whole, with no new covalent bond, though it may bind to a metal's ion, and H₂O, NH₃, HF and H₂ to any cation. The potential relaxed it from dozens of starts in each cell, and r²SCAN+rVV10 from the lowest few of those. A real film also has rare sites that cells so small lack, which could hold the first of a gas more tightly. The gas's vibrations are harmonic, with the film held. One whose force constant is negative or under 0.05 eV/Å² is listed as soft, and is raised to that wherever it's used. The film's strain energy is that of its atoms as they stand, with the gas taken away, minus the relaxed film's. Two of the film's atoms count as bonded up to 0.33 Å beyond their covalent radii's sum, but not a metal to a metal, Si or Ge, nor two cations that only share an edge. A bond is listed as broken or made only if their distance also changes by more than 0.5 Å.", "cells_with_a_value": 5, "free_gas_in_r²SCAN+rVV10": {"bonds_Å": [1.09, 1.09, 1.09, 1.09], "wavenumbers_per_cm": [1320, 1320, 1320, 1560, 1560, 3020, 3140, 3140, 3150]}, "median_energy_of_solution_eV": {"r²SCAN+rVV10": -0.24, "rev-vdW-DF2": -0.23, "PBE0-D3(BJ)": -0.25, "r²SCAN": -0.04}, "methods_with_dispersion_agree": {"on_the_sign": true, "spread_eV": 0.02, "as_a_percent_of_r²SCAN+rVV10's": 8}, "r²SCAN+rVV10's_median_with_the_gas's_zero-point_energy_eV": -0.2, "by_cell": {"cell 1": {"energy_above_the_free_gas_eV": {"r²SCAN+rVV10": -0.28, "rev-vdW-DF2": -0.25, "PBE0-D3(BJ)": -0.27, "r²SCAN": -0.04}, "r²SCAN+rVV10": {"zero-point_energy_above_the_free_gas's_eV": 0.06, "gas's_wavenumbers_per_cm": [100, 120, 140, 160, 220, 260, 1310, 1310, 1330, 1540, 1550, 3000, 3120, 3130, 3140], "gas's_bonds_Å": [1.091, 1.092, 1.092, 1.093], "nearest_contacts_Å": "H···H 2.31, H···H 2.32, H···H 2.37, H···H 2.38, H···O 2.63, H···O 2.67", "gas's_Bader_charge": -0.01, "from_its_centre_to_the_untouched_film's_nearest_atom_Å": 2.64, "film's_largest_move_Å": "H 0.32", "film's_strain_energy_eV": 0.02, "film's_bonds_changed": "none", "gas's_atoms_from_its_centre_Å": "C 0.00 0.00 0.00; H -0.87 -0.38 0.55; H 0.92 -0.26 0.52; H -0.06 1.09 -0.10; H 0.03 -0.45 -0.99", "film's_atoms_within_4_Å_of_that_centre": "H -1.20 1.68 1.82; H -2.60 0.49 -0.73; H 0.03 -1.90 2.13; H -1.59 -2.12 -1.48; H -0.99 1.47 -2.71; O 2.64 -1.37 -1.49; O 2.78 1.24 -1.37; H 0.71 0.68 3.22; H -1.03 -3.28 -0.27; H 0.67 2.07 -2.70; O 3.07 1.07 1.24; O 1.80 3.14 0.15; C -1.88 -3.00 -0.90; Si 3.05 2.10 -0.02; O 1.68 -3.30 -0.01; O -3.09 -1.65 1.31; C -0.36 2.32 -2.97; C 0.45 -2.84 2.50; C -1.87 2.33 2.38; C -3.65 0.78 -0.83; Si 3.35 -0.07 -2.15; H 0.31 -2.83 -2.80; H -0.66 3.17 -2.34"}}, "cell 2": {"energy_above_the_free_gas_eV": {"r²SCAN+rVV10": -0.24, "rev-vdW-DF2": -0.23, "PBE0-D3(BJ)": -0.23, "r²SCAN": 0.0}, "r²SCAN+rVV10": {"zero-point_energy_above_the_free_gas's_eV": 0.05, "gas's_wavenumbers_per_cm": [90, 110, 140, 160, 210, 280, 1310, 1320, 1320, 1540, 1550, 3000, 3110, 3120, 3140], "gas's_bonds_Å": [1.09, 1.091, 1.093, 1.093], "nearest_contacts_Å": "H···H 2.43, H···H 2.45, H···H 2.46, H···H 2.49, H···O 2.52, H···H 2.52", "gas's_Bader_charge": 0.0, "from_its_centre_to_the_untouched_film's_nearest_atom_Å": 2.1, "film's_largest_move_Å": "H 0.57", "film's_strain_energy_eV": 0.06, "film's_bonds_changed": "none", "gas's_atoms_from_its_centre_Å": "C 0.00 0.00 0.00; H -0.89 0.33 -0.54; H 0.13 0.61 0.90; H 0.87 0.12 -0.65; H -0.11 -1.05 0.28", "film's_atoms_within_4_Å_of_that_centre": "H -0.14 -1.48 -2.17; H 2.07 -1.05 1.47; H -0.67 2.78 -0.54; H -2.79 -1.11 0.03; H 0.85 2.96 0.34; H 1.67 -2.59 -0.94; H -2.68 0.78 2.00; C 0.21 3.42 -0.41; C -0.96 -1.69 -2.87; O 0.35 0.74 3.40; H 3.36 -0.92 -0.74; C 2.43 -0.92 2.49; H -1.23 -0.74 -3.34; C -3.35 -1.33 -0.89; H 3.21 1.90 0.23; H -2.21 -0.61 2.99; H 0.77 3.44 -1.36; O -0.14 -1.85 3.36; Si 1.01 -0.74 3.64; H -3.60 -0.38 -1.38; C -2.48 0.45 3.03; H 3.05 -0.02 2.52; Si -2.41 -2.46 -2.02"}}, "cell 3": {"energy_above_the_free_gas_eV": {"r²SCAN+rVV10": -0.29, "rev-vdW-DF2": -0.3, "PBE0-D3(BJ)": -0.3, "r²SCAN": -0.08}, "r²SCAN+rVV10": {"zero-point_energy_above_the_free_gas's_eV": 0.04, "gas's_wavenumbers_per_cm": ["soft", 80, 90, 120, 160, 200, 1300, 1310, 1320, 1540, 1540, 3000, 3120, 3130, 3130], "gas's_bonds_Å": [1.092, 1.092, 1.092, 1.093], "nearest_contacts_Å": "H···H 2.43, H···H 2.51, H···H 2.54, H···H 2.62, H···H 2.64, H···H 2.66", "gas's_Bader_charge": 0.0, "from_its_centre_to_the_untouched_film's_nearest_atom_Å": 2.81, "film's_largest_move_Å": "H 0.13", "film's_strain_energy_eV": 0.0, "film's_bonds_changed": "none", "gas's_atoms_from_its_centre_Å": "C 0.00 0.00 0.00; H 0.25 -0.33 1.01; H 0.86 0.52 -0.44; H -0.86 0.68 0.03; H -0.26 -0.87 -0.61", "film's_atoms_within_4_Å_of_that_centre": "H 0.38 2.59 1.11; H -2.59 -1.27 0.60; H -0.31 2.34 -1.96; H 1.89 -1.21 -2.11; H 1.82 -2.16 1.28; H -0.63 0.66 3.18; H 3.14 0.76 0.97; O -2.54 0.13 -2.29; H 0.84 -3.35 0.40; C 1.82 -3.17 0.86; H -0.49 -3.33 -1.76; C 0.99 3.28 1.69; C -0.99 2.48 -2.81; H -3.60 1.39 0.35; H 1.91 2.76 1.96; C -3.16 -1.86 1.33; Si -1.64 0.88 -3.44; H -2.55 -1.96 2.23; H 3.34 1.69 -1.21; O -0.46 -0.11 -3.95"}}, "cell 4": {"energy_above_the_free_gas_eV": {"r²SCAN+rVV10": -0.24, "rev-vdW-DF2": -0.22, "PBE0-D3(BJ)": -0.25, "r²SCAN": -0.04}, "r²SCAN+rVV10": {"zero-point_energy_above_the_free_gas's_eV": 0.04, "gas's_wavenumbers_per_cm": [80, 90, 90, 120, 170, 200, 1300, 1310, 1320, 1540, 1550, 3010, 3120, 3130, 3140], "gas's_bonds_Å": [1.091, 1.091, 1.092, 1.093], "nearest_contacts_Å": "H···H 2.50, H···O 2.52, H···H 2.53, H···H 2.55, H···H 2.55, H···H 2.59", "gas's_Bader_charge": 0.0, "from_its_centre_to_the_untouched_film's_nearest_atom_Å": 2.07, "film's_largest_move_Å": "H 1.83", "film's_strain_energy_eV": 0.03, "film's_bonds_changed": "none", "gas's_atoms_from_its_centre_Å": "C 0.00 0.00 0.00; H 0.54 -0.40 0.86; H 0.70 0.19 -0.81; H -0.49 0.94 0.28; H -0.75 -0.72 -0.33", "film's_atoms_within_4_Å_of_that_centre": "H -1.76 -0.81 1.99; H -0.91 1.79 -2.09; H 2.31 1.87 0.51; H 2.03 -2.32 0.10; H 0.59 -3.11 -0.55; H 3.21 0.73 -0.50; H -1.07 2.84 1.79; C 3.05 1.79 -0.29; H -0.44 -0.17 3.52; O -2.59 -2.42 -0.52; H -2.52 1.12 -2.39; C 1.66 -3.23 -0.38; H 2.78 -1.29 -2.04; C -2.66 -1.42 2.15; C -1.90 2.01 -2.51; O 1.83 1.60 -2.86"}}, "cell 5": {"energy_above_the_free_gas_eV": {"r²SCAN+rVV10": -0.22, "rev-vdW-DF2": -0.18, "PBE0-D3(BJ)": -0.22, "r²SCAN": 0.02}, "r²SCAN+rVV10": {"zero-point_energy_above_the_free_gas's_eV": 0.06, "gas's_wavenumbers_per_cm": ["soft", 120, 130, 140, 210, 290, 1310, 1310, 1330, 1540, 1550, 3010, 3130, 3140, 3150], "gas's_bonds_Å": [1.09, 1.091, 1.091, 1.092], "nearest_contacts_Å": "H···H 2.23, H···H 2.23, H···H 2.40, H···H 2.40, H···H 2.51, H···H 2.52", "gas's_Bader_charge": 0.01, "from_its_centre_to_the_untouched_film's_nearest_atom_Å": 2.48, "film's_largest_move_Å": "H 0.47", "film's_strain_energy_eV": 0.04, "film's_bonds_changed": "none", "gas's_atoms_from_its_centre_Å": "C 0.00 0.00 0.00; H -0.98 -0.42 0.25; H 0.71 -0.23 0.80; H -0.09 1.08 -0.11; H 0.36 -0.42 -0.94", "film's_atoms_within_4_Å_of_that_centre": "H -1.09 1.26 -2.10; H 1.14 2.05 1.47; H 0.47 -2.56 1.31; H -0.68 -2.71 -0.99; H 2.41 -2.01 0.29; H -1.35 2.20 1.88; H -2.57 0.33 -1.88; H 2.29 0.34 2.51; O 3.00 0.28 -1.64; C -2.12 1.14 -2.45; O -1.22 -0.68 3.15; O -3.21 -0.13 1.51; O 1.67 -1.70 -2.72; C 0.59 -2.74 2.38; C 1.50 3.08 1.51; H 1.44 -2.16 2.73; O 0.71 3.55 -1.18; C -0.10 -3.55 -1.38; Si -2.49 0.31 2.90; Si 3.06 -1.31 -1.96; C 3.21 -2.29 -0.40; C -1.92 2.06 2.80; H 0.59 -3.90 -0.60"}}}, "run_times": ["r²SCAN+rVV10 relaxation and vibrations of the free gas, in VASP (5 atoms): 632 s on 16 vCPUs (Intel Xeon).", "single points in r²SCAN+rVV10, then rev-vdW-DF2, then r²SCAN, then PBE0-D3(BJ), in VASP, 16 runs (5 to 148 atoms): 166 to 1,501 s each on 16 vCPUs (AMD EPYC, Intel Xeon).", "r²SCAN+rVV10 relaxation of the film alone, in VASP, 12 runs (143 atoms): 229 to 1,399 s each on 16 vCPUs (AMD EPYC, Intel Xeon).", "the search for sites and paths with the learned potential PET-MAD-S 1.6, 5 runs (148 atoms): 6,773 to 10,561 s each on 16 vCPUs (AMD EPYC, Intel Xeon).", "r²SCAN+rVV10 relaxation of the gas at a site, in VASP, 20 runs (148 atoms): 156 to 590 s each on 16 vCPUs (AMD EPYC, Intel Xeon).", "r²SCAN+rVV10 search for the saddle at a top, in VASP, 41 runs (148 atoms): 330 to 2,322 s each on 16 vCPUs (AMD EPYC, Intel Xeon).", "r²SCAN+rVV10 relaxations from both sides of the highest top, in VASP, 5 runs (148 atoms): 892 to 2,487 s each on 16 vCPUs (AMD EPYC, Intel Xeon).", "single points in r²SCAN+rVV10, in VASP, 10 runs (143 atoms): 241 to 424 s each on 16 vCPUs (AMD EPYC, Intel Xeon).", "r²SCAN+rVV10 vibrations of the gas in the held film, in VASP, 10 runs (148 atoms): 1,146 to 1,722 s each on 16 vCPUs (AMD EPYC, Intel Xeon)."]}